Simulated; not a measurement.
{"formula": "Li2SbBr6", "space_group": "Pnnm", "property": "Mössbauer parameters", "of": {"nucleus": "121Sb"}, "method": {"name": "r²SCAN+rVV10", "program": "dft", "known_error": "In our tests its isomer shifts missed 16 measured ones by 0.5 mm/s on average, and its quadrupole couplings missed 83 measured ones of various elements, three of them Sb's, by 10% in the median."}, "notes": ["The parameters are for atoms at rest. Velocities are for the γ ray of 37.13 keV. The coupling is eQVzz, for the ground level's tabulated quadrupole moment Q of −543 mb (Stone, IAEA, INDC(NDS)-0833, 2021).", "The hyperfine field rests on the calculated magnetic order, leaves out its orbital and dipolar parts, and isn't given as a value. At Sb in Pd₂MnSb it was 15% too large (Phys. Rev. C 13, OSTI 7362589).", "The isomer shift is against InSb, from the density at the nucleus by a straight line that is fitted to the measured shifts of 16 sites. In our tests that line put InSb itself at +0.47 mm/s, and not at zero. How well it ranks similar crystals hasn't been tested.", "Spin–orbit coupling is left out, which can move the gradients at and beside Sb. In our tests it moved some heavy elements' by next to nothing, and Bi's in Bi₂Se₃ by over half.", "The gradients are those of the magnetic state, whose order, uneven filling of the orbitals or slight distortion can give a site a gradient or an asymmetry that the structure's symmetry forbids.", "The remaining notes are on the crystal's structure and ground state.", "Without a U, r²SCAN+rVV10 can turn an insulating oxide or halide with moments into a metal.", "r²SCAN+rVV10 can give a metal moments that are too large, or that the real one lacks, and can choose the wrong order."], "caution": "The crystal's structure or ground state is in some doubt; see the notes after the results.", "values": {"sites": {"Sb": {"isomer_shift_mm_per_s": -4.55, "quadrupole_coupling_mm_per_s": 0.84, "Vzz_1e21_V_per_m2": -1.91, "asymmetry": 0.17, "Vzz_axis": "towards a neighbouring Br", "contact_hyperfine_field_T": null}}}, "structure": {"cell": {"a": 6.267, "b": 6.746, "c": 11.482}, "sites": [["Li", "4e", 0, 0, 0.1695], ["Sb", "2c", 0, 0.5, 0], ["Br", "4g", 0.244, 0.1727, 0], ["Br", "8h", 0.242, 0.6765, 0.1651]], "relaxed_in": "r²SCAN+rVV10", "starting_structure": "a calculated one from the Alexandria database"}, "ground_state": {"method": "r²SCAN+rVV10", "program": "dft", "energy_above_hull_meV_per_atom": 17, "magnetic_order": "antiferromagnetic", "kind_of_order_is_decided_in_this_method": false}, "notes_on_the_results": {"notes": ["At Sb the calculation gives a contact hyperfine field of size 497.0 T.", "By Löwdin's projections, Sb's valence shell holds 1.73 s and 2.23 p electrons, of which the p orbital along the axis of Vzz holds 0.75 electrons, and the two across it 0.74 each on average. These counts move charge from anions to cations, so they compare only between sites with like neighbours, and to about 0.03 electron. In our tests an imbalance of under 0.2 electron followed the gradient poorly. In a few test crystals an s electron was worth about −19 mm/s of shift, and a p electron +1.", "The remaining notes are on the crystal's structure and ground state.", "The magnetic order is undecided, since the lowest states are too close to rank with confidence.", "By the formula's charges, its Sb has a partly filled s shell, so in the real crystal those ions may split into two valences, and have no moments. In our tests the lowest forms of BaBiO₃, SrBiO₃ and BiO₂ had two Bi sites and no moments."]}, "run_times": {"this_property": ["r²SCAN+rVV10 single point with electric field gradients, 2 runs (36 atoms, spin-polarised): 78 s (60 k-points) and 94 s (112 k-points) on 16 vCPUs.", "r²SCAN+rVV10 single point (36 atoms, 128 k-points, spin-polarised): 3.6 min on 16 vCPUs (Intel Xeon).", "Together these used 1.7 vCPU-hours."]}}